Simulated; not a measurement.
{"formula": "Ta2O5", "space_group": "Cm", "property": "piezoelectric response", "method": {"name": "r²SCAN, from the Berry phases and stresses of strained cells, the Born charges and the vibrations at Γ, at 0 K", "program": "dft", "known_error": "In our tests of r²SCAN on three crystals like wurtzite, d₃₃ was 2 to 20% from the measured one, and a soft crystal's coefficients, or those whose electrons' and atoms' parts largely cancel, can be much further off."}, "notes": ["The coefficients are the independent ones of one domain, in Voigt's notation, with x along a and y in the plane of a and b. e is for a held strain, and d for a free crystal. Both change sign in the inverted crystal.", "The values leave out spin–orbit coupling.", "The remaining notes are on the crystal's structure and ground state.", "In a wide-gap oxide of Ti, V, Nb, Ta, Mo or W, the gap in r²SCAN is typically 0 to 15% below the measured edge of absorption, by our tests."], "caution": "The crystal's structure or ground state is in some doubt; see the notes after the results.", "structure": {"cell": {"a": 12.646, "b": 6.989, "c": 7.149, "beta": 121.84}, "sites": [["Ta", "2a", 0, 0, 0], ["Ta", "2a", 0.0483, 0, 0.5536], ["Ta", "2a", 0.4796, 0, 0.4523], ["Ta", "2a", 0.5438, 0, 0.0457], ["Ta", "4b", 0.2739, 0.2641, 0.0405], ["O", "2a", 0.0739, 0, 0.3191], ["O", "2a", 0.3158, 0, 0.161], ["O", "2a", 0.5091, 0, 0.7394], ["O", "2a", 0.5946, 0, 0.3662], ["O", "2a", 0.7285, 0, 0.1449], ["O", "2a", 0.8262, 0, 0.9456], ["O", "2a", 0.9562, 0, 0.7042], ["O", "4b", 0.1249, 0.208, 0.0603], ["O", "4b", 0.165, 0.1948, 0.737], ["O", "4b", 0.4239, 0.2005, 0.9943], ["O", "4b", 0.4255, 0.269, 0.3751]], "relaxed_in": "r²SCAN", "starting_structure": "a calculated one from the Materials Project"}, "values": {"largest_longitudinal_e_C_per_m2": 1.56, "largest_longitudinal_d_pC_per_N": 5.7, "largest_shear_d_pC_per_N": 10.3, "size_of_hydrostatic_d_pC_per_N": 2.2, "largest_longitudinal_g_mV_m_per_N": 19.9, "largest_thickness_coupling_k2_percent": 2.5, "largest_shear_thickness_coupling_k2_percent": 2.8, "largest_clamped_film_e31f_C_per_m2": 1.25, "largest_harvesting_figure_GPa": 7.0, "e_C_per_m2": {"e11": -0.78, "e12": 0.38, "e13": 0.92, "e15": 0.09, "e24": -0.12, "e26": 0.33, "e31": -0.42, "e32": 1.01, "e33": -1.3, "e35": 0.33}, "d_pC_per_N": {"d11": -4.5, "d12": 2.2, "d13": 4.0, "d15": 0.7, "d24": -2.2, "d26": 5.4, "d31": -2.2, "d32": 6.3, "d33": -5.4, "d35": -0.8}, "elastic_constants_GPa": {"C11": 298, "C12": 106, "C13": 82.2, "C22": 256, "C23": 66.4, "C33": 291, "C44": 69.8, "C55": 85.2, "C66": 63.4, "C15": -28.7, "C25": 20.8, "C35": -37.7, "C46": 6.9}}, "ground_state": {"method": "r²SCAN", "program": "dft", "energy_above_hull_meV_per_atom": 56, "magnetic_order": "none"}, "notes_on_the_results": {"notes": ["The longitudinal e is largest in size along (x, y, z) = (−0.30, 0.00, 0.96), at −1.56 C/m². Of that, +0.07 comes from the electrons with the atoms held, and −1.63 from the atoms' shifts, to which the vibration at 196 cm⁻¹ (55% Ta and 45% O, by kinetic energy) gives −0.91.", "A plate's most nearly longitudinal thickness vibration has a coupling k² of up to 2.5%, with the plate's normal along (x, y, z) = (−0.21, 0.00, 0.98). Along it, the static permittivity with the cell held is 31.4, and the stiffness against stretching is 318 GPa. A shear thickness vibration's k² is up to 2.8%, with the normal along (x, y, z) = (−0.80, 0.00, 0.61). Its motion is along (x, y, z) = (0.63, 0.00, 0.78), with an e of 0.93 C/m² in size and a stiffness at zero field of 107 GPa. The static permittivity along that normal is 32.3.", "In a film that its substrate holds in the plane, the transverse coefficient e₃₁,f, which is the charge on its faces for a stretch in the plane, is up to 1.25 C/m² in size, with the film's normal along (x, y, z) = (−0.05, 0.00, 1.00). With that normal, e₃₁,f is +1.25 C/m² for a stretch along (x, y, z) = (0.00, 1.00, 0.00), against +0.06 for one across that. Of the +1.25, −0.04 comes from the electrons with the atoms held, and +1.29 from the atoms' shifts. The harvesting figure e₃₁,f²/ε is up to 7.0 GPa, with the normal along (x, y, z) = (0.61, 0.00, 0.80), where e₃₁,f is 1.20 C/m² in size and the film's relative permittivity is 23.2.", "In size, the largest longitudinal d is 5.7 pC/N, along (x, y, z) = (−0.19, 0.00, 0.98). The largest voltage coefficient g of a plate with electrodes on its faces, which is d over the free crystal's permittivity, both along its normal, is 19.9 mV m/N, along (x, y, z) = (0.98, 0.00, 0.17). The largest shear coefficient of any cut is 10.3 pC/N in size, with the field along (x, y, z) = (0.43, 0.00, 0.90), and the shear in the plane normal to the field. The hydrostatic coefficient, which is the polarisation that an equal pressure on all sides gives, is 2.2 pC/N in size.", "The remaining notes are on the crystal's structure and ground state.", "The crystal's relaxation began in space group P1 with 21 atoms in the primitive cell, and ended within 0.03 Å of the higher symmetry of space group Cm.", "The crystal lies 56 meV per atom above another structure of this formula, one built by analogy with a form of Nb₂O₅, in space group C2/c.", "Another structure of this formula, one from the Materials Project in space group C2/m, lies 42 meV per atom below the crystal."]}, "run_times": {"this_property": ["r²SCAN DFPT Γ-point phonons, permittivity and Born charges with their ground state (21 atoms, 48 k-points, further k-points of its own for the field's response): 58 s on 16 vCPUs (AMD EPYC).", "r²SCAN single point with Berry-phase polarisation, 13 runs (21 atoms, 4×4×4 k-mesh): 7 to 17 s each on 16 vCPUs, summing to 2.2 min.", "Together these used 51 vCPU-minutes."]}}